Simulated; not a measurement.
{"material": "amorphous SiO₂/largely crystalline HfO₂ with an oxide layer of 75% Tl and 25% Ti", "family": "dipole layers between amorphous silica and largely crystalline hafnia", "design": {"dopant": "Tl", "codopant": "Ti", "share": 25}, "added_cations_1e14_per_cm2": {"Ti": 1.81, "Tl": 5.44}, "method": "Learned potentials made this structure. NEP89 quenched the two films, and PET-MAD relaxed them, and then, with every mass set to 25 u, melted the middle of the stack at 5000 K, held it at 3200 K for 4.5 ps, cooled it to 1400 K in 9 ps and then to 100 K, and relaxed it. r²SCAN at 500 eV (PAW, Γ point, dipole correction) then relaxed it for up to 12 steps, towards 0.12 eV/Å. Atoms tagged 0 stayed where the potentials put them, and those tagged 2 moved as one body. The undoped stacks' and crystalline oxides' values were calculated beforehand in the DFT code, with the same PAW files. A threshold shift is the vacuum step of a blank, which is the same stack with a layer of HfO₂, less this stack's.", "check_against_measurements": "This method missed its check: for six elements, differences between mean shifts were 0.32 V off, where 0.25 was allowed and predicting no change gives 0.44. That supports a large change's direction, and not its size. The other quantities are unchecked. Measured with Ti alone, in other stacks: about +0.25 V for 1 nm of its oxide (Maeng et al., Applied Physics Letters 96, 082905, 2010). No measured shift was compared for Tl.", "limits": "There is no silicon channel, gate metal or fixed charge, and the layer was put at the interface by hand. The potentials have no explicit long-range electrostatics. PET-MAD's energies favour large dipoles more than r²SCAN's do, so it probably exaggerates differences between layers. The slab's free faces can set its gap. The melt's height is fixed by an assumed volume for each oxide, which the added thickness mostly repeats.", "note": "This is one small glass. Its step scatters from glass to glass by 0.6 to 1.2 V, depending on the layer, so only the mean of many is a prediction. A state's shares are as the DFT code divides it among the atoms, and another division would give other shares.", "zero_of_the_shifts": "The blank only adds HfO₂ to HfO₂, which should shift nothing, yet its vacuum step lies 0.26 ± 0.05 V from that of the stack with no layer, for an unknown cause. So the zero of these shifts is unsure by about that much, and those from the blank were mostly more negative than the measured ones.", "threshold_shift_of_all_cells_V": {"mean": -0.962, "standard_error": 0.072, "cells": 125, "mean_from_the_stack_with_no_layer": -0.69}, "r2SCAN": {"vacuum_step_hafnia_less_silica_eV": -0.053, "slab_gap_eV": 3.404, "highest_filled_state_shares": {"O": 0.95, "Si": 0.0, "Hf": 0.05, "Ti": 0.0, "Tl": 0.0}, "lowest_empty_state_shares": {"O": 0.27, "Si": 0.01, "Hf": 0.02, "Ti": 0.06, "Tl": 0.63}, "threshold_shift_V": -1.54, "largest_force_left_eV_per_angstrom": 0.114, "dopants": {"Ti": {"effective_coordination_number": 4.26, "oxygen_bond_angstrom": 1.863, "share_of_its_oxygens_on_Si": 0.56, "share_of_its_oxygens_on_Hf": 0.33}, "Tl": {"effective_coordination_number": 3.32, "oxygen_bond_angstrom": 2.595, "share_of_its_oxygens_on_Si": 0.67, "share_of_its_oxygens_on_Hf": 0.43}}, "Si_O_Si_bridges": 43, "oxygens_on_one_Si": 10, "O_O_bonds": 0}, "structure_from_the_learned_potentials": {"cell_angstrom": [10.5, 10.5, 29.0], "elements": "O O O Si O O Si O O Si Si Si O O Si Si O Si O Si O Si Si Si O O Si O Si O O O Si Si O O Si O O Si O O Si O O O O O O O O O O Si O Si Si O O Si O O O O O O O O Si O O O O O O O Hf Hf Hf Hf Hf Hf O Hf O Hf O O O O Hf O Hf O O O Hf O O Hf O O O O O O Hf Hf O O O O Hf Hf O O O O O O O O O O Hf O O O O O Hf Hf Hf Hf O Hf O Hf O O O O O Hf O O O O O Ti Tl Ti Tl Tl Tl Tl O O Tl", "tags": "100100001000001110111101111100100010100001000010111100110001100001110101211222212111111212221122221122111111212121212111212221212211222212121221111111111111111", "positions_angstrom": [[1.104, 8.003, 12.027], [1.394, 6.51, 7.425], [8.62, 4.161, 5.168], [1.625, 6.438, 12.29], [8.257, 10.079, 8.707], [5.277, 7.773, 5.639], [3.845, 8.242, 6.207], [9.301, 0.424, 6.606], [5.261, 8.144, 10.272], [4.896, 7.31, 8.918], [1.675, 0.043, 8.793], [8.517, 4.153, 8.295], [9.757, 8.275, 7.339], [2.667, 0.768, 7.756], [8.352, 10.001, 10.334], [6.925, 2.233, 11.06], [5.574, 1.973, 11.921], [6.628, 7.547, 6.493], [4.115, 6.027, 9.587], [0.65, 8.812, 10.701], [4.004, 2.06, 9.861], [9.415, 3.59, 16.769], [4.367, 3.67, 6.21], [6.433, 7.69, 11.334], [9.862, 9.786, 10.905], [9.127, 5.59, 12.285], [8.042, 5.059, 11.248], [0.853, 5.83, 13.545], [2.022, 5.938, 6.042], [6.277, 7.185, 8.06], [7.625, 8.707, 10.949], [3.202, 4.806, 6.076], [3.911, 0.792, 6.745], [8.727, 9.536, 7.257], [6.521, 2.599, 9.522], [3.847, 7.892, 7.811], [6.349, 7.22, 14.371], [3.892, 2.138, 5.787], [4.679, 3.568, 7.8], [0.535, 7.675, 8.145], [0.061, 2.708, 6.336], [7.645, 3.524, 11.704], [7.195, 4.681, 5.838], [7.486, 8.92, 6.425], [1.434, 8.998, 8.389], [0.747, 5.16, 5.325], [7.509, 6.096, 14.31], [3.81, 9.864, 5.965], [0.167, 7.545, 9.734], [7.823, 0.878, 11.02], [6.794, 6.122, 11.131], [2.969, 1.888, 12.368], [7.202, 4.192, 7.376], [10.064, 4.243, 5.987], [3.071, 5.098, 16.277], [3.41, 5.517, 10.971], [5.148, 2.332, 8.728], [7.341, 6.294, 5.777], [0.371, 0.977, 8.592], [4.072, 2.514, 11.445], [1.771, 10.076, 10.399], [2.702, 7.331, 5.453], [9.688, 4.899, 7.438], [8.979, 2.593, 8.412], [5.714, 4.137, 5.36], [1.749, 5.453, 10.93], [4.125, 4.146, 11.418], [8.503, 4.896, 9.702], [9.943, 1.676, 7.46], [3.311, 6.554, 12.276], [5.21, 1.019, 7.741], [6.062, 7.895, 12.884], [9.991, 0.951, 23.832], [4.497, 7.792, 17.43], [2.896, 2.91, 18.666], [1.242, 3.345, 21.817], [2.994, 4.762, 22.298], [1.242, 2.099, 23.404], [8.248, 7.344, 23.408], [7.017, 5.464, 18.555], [6.494, 4.763, 22.297], [6.709, 0.782, 18.707], [8.393, 1.726, 18.962], [8.056, 8.365, 19.674], [0.132, 9.602, 16.903], [1.084, 6.876, 20.019], [4.77, 10.085, 18.286], [8.253, 8.593, 21.825], [1.073, 10.423, 14.05], [1.244, 5.872, 22.017], [9.995, 10.008, 22.31], [1.245, 8.594, 21.824], [1.11, 3.495, 19.503], [0.995, 6.614, 18.059], [9.998, 8.64, 23.787], [2.993, 8.642, 23.78], [8.243, 2.097, 23.402], [2.992, 3.394, 23.773], [6.747, 8.465, 15.341], [5.35, 9.438, 16.39], [9.992, 3.393, 23.778], [4.743, 0.624, 22.014], [10.106, 8.237, 19.713], [6.545, 9.822, 20.177], [6.317, 7.258, 19.543], [2.783, 4.714, 20.227], [4.547, 3.855, 19.574], [1.918, 9.808, 15.656], [4.745, 5.876, 22.009], [9.612, 4.283, 15.272], [6.491, 3.393, 23.768], [3.926, 9.84, 15.177], [2.991, 10.01, 22.307], [4.542, 8.446, 19.616], [2.998, 6.199, 23.826], [6.463, 4.53, 20.182], [8.245, 0.62, 22.018], [10.426, 5.05, 20.174], [2.351, 0.644, 17.054], [2.046, 7.811, 15.759], [2.993, 0.954, 23.829], [5.246, 4.856, 17.954], [1.241, 0.622, 22.02], [4.741, 3.35, 21.814], [6.493, 10.011, 22.306], [5.125, 1.956, 19.21], [6.495, 6.2, 23.825], [2.992, 7.343, 19.852], [8.249, 3.344, 21.816], [8.246, 5.873, 22.014], [10.121, 7.663, 17.226], [3.178, 0.914, 18.773], [4.742, 2.1, 23.398], [4.746, 7.346, 23.404], [9.994, 6.198, 23.83], [9.995, 4.76, 22.302], [0.811, 1.436, 19.27], [1.245, 7.345, 23.409], [0.217, 3.768, 17.712], [6.496, 8.642, 23.778], [3.115, 10.017, 20.198], [4.744, 8.598, 21.822], [6.491, 0.953, 23.827], [9.862, 0.758, 18.031], [9.427, 1.957, 16.456], [8.355, 9.77, 18.3], [8.044, 4.181, 17.382], [4.93, 6.624, 14.932], [9.746, 7.153, 15.33], [9.432, 5.764, 14.183], [3.651, 9.848, 12.546], [3.489, 6.776, 16.174], [7.538, 1.57, 14.748], [5.2, 4.031, 15.569], [0.598, 1.805, 12.467], [1.763, 3.451, 15.187], [6.472, 0.62, 16.701], [8.422, 6.96, 18.123], [9.392, 9.34, 13.863]]}, "structure_after_r2SCAN": {"cell_angstrom": [10.5, 10.5, 29.0], "elements": "O O O Si O O Si O O Si Si Si O O Si Si O Si O Si O Si Si Si O O Si O Si O O O Si Si O O Si O O Si O O Si O O O O O O O O O O Si O Si Si O O Si O O O O O O O O Si O O O O O O O Hf Hf Hf Hf Hf Hf O Hf O Hf O O O O Hf O Hf O O O Hf O O Hf O O O O O O Hf Hf O O O O Hf Hf O O O O O O O O O O Hf O O O O O Hf Hf Hf Hf O Hf O Hf O O O O O Hf O O O O O Ti Tl Ti Tl Tl Tl Tl O O Tl", "tags": "100100001000001110111101111100100010100001000010111100110001100001110101211222212111111212221122221122111111212121212111212221212211222212121221111111111111111", "positions_angstrom": [[1.192, 8.05, 11.988], [1.394, 6.51, 7.425], [8.62, 4.161, 5.168], [1.708, 6.499, 12.263], [8.257, 10.079, 8.707], [5.277, 7.773, 5.639], [3.845, 8.242, 6.207], [9.301, 0.424, 6.606], [5.267, 8.161, 10.254], [4.896, 7.31, 8.918], [1.675, 0.043, 8.793], [8.517, 4.153, 8.295], [9.757, 8.275, 7.339], [2.667, 0.768, 7.756], [8.373, 10.016, 10.332], [6.965, 2.264, 11.039], [5.622, 2.003, 11.909], [6.628, 7.547, 6.493], [4.139, 6.02, 9.561], [0.675, 8.838, 10.683], [4.019, 2.072, 9.871], [9.584, 3.857, 16.696], [4.367, 3.67, 6.21], [6.45, 7.72, 11.315], [9.887, 9.807, 10.882], [9.172, 5.686, 12.227], [8.073, 5.113, 11.234], [0.937, 5.922, 13.521], [2.022, 5.938, 6.042], [6.277, 7.185, 8.06], [7.652, 8.715, 10.924], [3.202, 4.806, 6.076], [3.911, 0.792, 6.745], [8.727, 9.536, 7.257], [6.532, 2.605, 9.503], [3.847, 7.892, 7.811], [6.427, 7.376, 14.35], [3.892, 2.138, 5.787], [4.679, 3.568, 7.8], [0.535, 7.675, 8.145], [0.061, 2.708, 6.336], [7.682, 3.568, 11.668], [7.195, 4.681, 5.838], [7.486, 8.92, 6.425], [1.434, 8.998, 8.389], [0.747, 5.16, 5.325], [7.602, 6.272, 14.286], [3.81, 9.864, 5.965], [0.178, 7.552, 9.734], [7.851, 0.901, 11.005], [6.798, 6.149, 11.127], [3.015, 1.975, 12.38], [7.202, 4.192, 7.376], [10.064, 4.243, 5.987], [3.118, 5.357, 16.22], [3.462, 5.532, 10.962], [5.148, 2.332, 8.728], [7.341, 6.294, 5.777], [0.371, 0.977, 8.592], [4.127, 2.555, 11.448], [1.796, 10.105, 10.384], [2.702, 7.331, 5.453], [9.688, 4.899, 7.438], [8.979, 2.593, 8.412], [5.714, 4.137, 5.36], [1.807, 5.477, 10.927], [4.212, 4.181, 11.395], [8.502, 4.931, 9.678], [9.943, 1.676, 7.46], [3.392, 6.589, 12.244], [5.21, 1.019, 7.741], [6.075, 7.982, 12.848], [10.243, 1.34, 23.657], [4.576, 8.169, 17.302], [3.128, 3.265, 18.484], [1.494, 3.733, 21.641], [3.246, 5.15, 22.122], [1.493, 2.487, 23.228], [8.499, 7.732, 23.232], [7.217, 5.82, 18.371], [6.746, 5.151, 22.121], [6.931, 1.103, 18.502], [8.636, 1.998, 18.839], [8.286, 8.71, 19.508], [0.343, 9.901, 16.728], [1.354, 7.271, 19.877], [5.002, 10.442, 18.111], [8.505, 8.981, 21.649], [1.173, 10.635, 13.897], [1.495, 6.26, 21.841], [10.246, 10.396, 22.135], [1.497, 8.982, 21.648], [1.362, 3.855, 19.361], [1.336, 7.025, 17.902], [10.249, 9.028, 23.611], [3.245, 9.03, 23.605], [8.495, 2.485, 23.227], [3.243, 3.783, 23.597], [6.846, 8.655, 15.259], [5.49, 9.759, 16.218], [10.244, 3.781, 23.602], [4.994, 1.012, 21.838], [10.359, 8.617, 19.488], [6.783, 10.182, 20.0], [6.536, 7.642, 19.319], [3.032, 5.076, 20.048], [4.782, 4.196, 19.406], [2.095, 10.097, 15.476], [4.997, 6.264, 21.834], [9.72, 4.514, 15.181], [6.742, 3.781, 23.592], [4.101, 10.128, 14.957], [3.243, 10.398, 22.131], [4.775, 8.826, 19.457], [3.25, 6.587, 23.65], [6.686, 4.919, 20.002], [8.497, 1.008, 21.842], [10.702, 5.442, 20.0], [2.588, 0.948, 16.86], [2.203, 8.098, 15.522], [3.244, 1.342, 23.653], [5.435, 5.228, 17.776], [1.492, 1.01, 21.844], [4.992, 3.738, 21.638], [6.744, 10.399, 22.13], [5.369, 2.313, 18.998], [6.746, 6.588, 23.649], [3.258, 7.704, 19.791], [8.5, 3.733, 21.64], [8.497, 6.261, 21.838], [10.363, 7.968, 17.104], [3.407, 1.273, 18.576], [4.993, 2.488, 23.222], [4.998, 7.734, 23.228], [10.245, 6.586, 23.654], [10.246, 5.148, 22.126], [1.064, 1.786, 19.102], [1.496, 7.733, 23.233], [0.406, 4.117, 17.58], [6.748, 9.03, 23.602], [3.356, 10.404, 20.022], [4.996, 8.986, 21.646], [6.742, 1.341, 23.651], [10.099, 1.042, 17.918], [9.64, 2.232, 16.359], [8.556, 10.069, 18.091], [8.202, 4.429, 17.291], [5.035, 6.775, 14.949], [9.87, 7.41, 15.223], [9.527, 5.982, 14.124], [3.774, 9.946, 12.439], [3.55, 7.038, 16.148], [7.686, 2.034, 14.607], [5.227, 4.276, 15.488], [0.656, 1.99, 12.35], [1.865, 3.664, 15.15], [6.679, 0.9, 16.489], [8.697, 7.244, 18.013], [9.404, 9.677, 13.966]]}, "run_times": ["melt and quench of 2 cells with the learned potential PET-MAD, 64 runs (159 atoms): 1,997 to 5,311 s each on 4 vCPUs (AMD EPYC, Intel Xeon).", "r²SCAN relaxation, 125 runs (159 atoms): 112 to 1,273 s each on 16 vCPUs (AMD EPYC, Intel Xeon).", "HSE06 single point, 4 runs (159 atoms): 459 to 720 s each on 16 vCPUs (AMD EPYC)."]}